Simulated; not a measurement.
{"formula": "Cu3PS4", "space_group": "Pmn2_1", "property": "relaxed structure and ground state", "method": {"name": "revPBE+D3", "program": "dft", "in_general": "The crystal is relaxed with density functional theory in a plane-wave PAW code, using revPBE+D3, with spin. That is revPBE, a GGA functional, with the D3(BJ) correction for dispersion forces. DFT starts from a learned potential's guess (PET-MAD or PET-OMat) where that lies near the starting structure, and from the starting structure too where the guess goes far. A few collinear magnetic orders are tried wherever a moment survives, and the relaxation keeps the starting symmetry unless such an order lowers it. All this is at 0 K, for perfectly ordered crystals, without zero-point energy, spin–orbit coupling or a Hubbard U."}, "structure": {"cell": {"a": 7.098, "b": 6.206, "c": 5.99}, "sites": [["Cu", "2a", 0, 0.1512, 0], ["Cu", "4b", 0.246, 0.3232, 0.4891], ["P", "2a", 0, 0.8249, 0.5023], ["S", "2a", 0, 0.1366, 0.6259], ["S", "2a", 0, 0.8211, 0.1568], ["S", "4b", 0.2399, 0.6653, 0.6179]], "relaxed_in": "revPBE+D3", "starting_structure": "a measured one from the Crystallography Open Database", "before_relaxation": {"space_group": "Pmn2_1", "cell": {"a": 7.282, "b": 6.339, "c": 6.075}, "sites": [["Cu", "2a", 0, 0.1475, 0], ["Cu", "4b", 0.2456, 0.3216, 0.489], ["P", "2a", 0, 0.8234, 0.5016], ["S", "2a", 0, 0.1281, 0.6193], ["S", "2a", 0, 0.8175, 0.1601], ["S", "4b", 0.233, 0.668, 0.6119]]}}, "values": {"volume_Å3_per_atom": 16.49, "density_g_per_cm3": 4.4, "formation_energy_eV_per_atom": -0.261, "band_gap_eV": 1.19, "least_direct_gap_eV": 1.3, "magnetic_order": "none"}, "measured": ["Measured at an unlisted temperature: a = 7.282 Å, b = 6.339 Å and c = 6.075 Å (Zeitschrift für Kristallographie 217, 51, 2002; COD 8104123). The relaxed volume is 5.9% smaller. In the measured cell, the relaxed fractional coordinates put every atom within 0.07 Å of its measured place."], "notes_on_the_results": {"notes": ["Relaxed Cu₃PS₄: space group Pmn2_1, 16 atoms in the primitive cell, 16.49 Å³ per atom, 4.40 g/cm³", "Neighbours: Cu1 has 4 S (1 at 2.24, 1 at 2.25 and 2 at 2.28 Å) [CuS₄ tetrahedron]. Cu2 has 4 S (1 at 2.23, 2 at 2.25 and 1 at 2.26 Å) [CuS₄ tetrahedron, angles 104 to 115°]. P has 4 S (2 at 2.07 and 2 at 2.09 Å). S1 has 1 P at 2.07 Å and 3 Cu (1 at 2.24 and 2 at 2.25 Å). S2 has 1 P at 2.07 Å and 3 Cu at 2.25 Å. S3 has 1 P at 2.09 Å and 3 Cu (1 at 2.23, 1 at 2.26 and 1 at 2.28 Å). The shortest Cu–Cu distance is 3.45 Å.", "Formation energy: −0.261 eV per atom, from fcc Cu (space group Fm-3m), black P (space group Cmce; measured enthalpies usually start from red P or else from white P, which lies higher) and orthorhombic S₈ (space group Fddd).", "Magnetism: no moments survive from a start with parallel spins.", "Band gap (revPBE+D3): 1.19 eV, indirect, from the zone-boundary point k = (0, 0.5, 0) to a point near k = (0, 0, 0.4). The least direct gap is 1.30 eV, at Γ. Here k is in the reciprocal axes of the conventional cell."]}, "run_times": {"this_calculation": ["revPBE+D3 single point, 2 runs (16 atoms): 35 s (150 k-points) and 40 s (36 k-points, spin-polarised) on 4 vCPUs (Intel Xeon).", "revPBE+D3 relaxation (16 atoms, 36 k-points, 6 steps): 27 s on 4 vCPUs (Intel Xeon).", "revPBE+D3 single point with band energies, 3 runs (16 atoms, 36 k-points): from 15 s (bands at 10 k-points) to 46 s (bands at 72 k-points) on 4 vCPUs, summing to 77 s.", "s-dftd3, D3 dispersion energies at several volumes (16 atoms): 2 s on 4 vCPUs (Intel Xeon).", "Together these used 12 vCPU-minutes."]}}